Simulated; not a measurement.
{"formula": "GaAl3O6", "space_group": "P-1", "property": "surface energy and band edges", "of": {"face": "(1 0 0)", "termination": "2 O, with 2 Al at 0.65 Å beneath it as cut"}, "method": {"name": "r²SCAN on a slab, with HSE06 for the band edges that are marked so", "program": "dft", "known_error": "In our tests on ten faces, ionisation energies were on average 0.4 eV off in HSE06 and 0.8 in r²SCAN, and up to 1.1 and 1.7 too low (MgO), and seven faces' affinities 0.3 and 0.4 eV off on average, and up to 0.9 and 1.2; the surface energy is untested."}, "notes": ["The band edges are the crystal's own, and leave out the face's states in the gap.", "The cut breaks 22.9 Al–O (1.98 to 2.03 Å) bonds per nm², for the two new faces together.", "The slab is bare and stoichiometric. A learned potential (PET-OMat) chose its cut and starting positions, from which r²SCAN relaxed it, with its middle held. A reconstruction may have been missed.", "The remaining notes are on the crystal's structure and ground state.", "The gap in r²SCAN is typically 20 to 30% too narrow, by our tests."], "caution": "Some of these results are doubtful; see the notes after them.", "values": {"surface_energy_J_per_m2": 1.7, "ionisation_energy_eV": 8.36, "electron_affinity_eV": 3.7, "ionisation_energy_hse06_eV": 9.19, "electron_affinity_hse06_eV": 3.42, "gap_at_face_eV": 3.08, "filled_surface_states_above_valence_top_eV": 1.4, "empty_surface_states_below_conduction_bottom_eV": 0.18, "tensile_surface_stress_averaged_over_directions_N_per_m": -1.3, "outer_atoms_move_out_from_slab_middle_A": {"O": {"least": -0.24, "greatest": -0.1}}}, "structure": {"cell": {"a": 5.67, "b": 5.864, "c": 6.13, "alpha": 76.17, "beta": 76.28, "gamma": 89.99}, "sites": [["Ga", "2i", 0.2041, 0.2051, 0.181], ["Al", "2i", 0.2035, 0.7043, 0.1822], ["Al", "2i", 0.3173, 0.0799, 0.6822], ["Al", "2i", 0.3179, 0.579, 0.6813], ["O", "2i", 0.1093, 0.3299, 0.6803], ["O", "2i", 0.1165, 0.8329, 0.6678], ["O", "2i", 0.2577, 0.5078, 0.003], ["O", "2i", 0.2586, 0.9907, 0.0034], ["O", "2i", 0.433, 0.6613, 0.3453], ["O", "2i", 0.4389, 0.1643, 0.3518]], "relaxed_in": "r²SCAN", "starting_structure": "an ordered model of a disordered alloy, made by putting other elements into a structure from the Materials Project or the Crystallography Open Database and relaxing it with the learned potential PET-OMat", "slab": {"atoms": 60, "thickness_A": 16.5, "surface_cell": {"a": 5.86, "b": 6.13, "gamma": 76.2}}}, "ground_state": {"method": "r²SCAN", "program": "dft", "energy_above_hull_meV_per_atom": 12, "magnetic_order": "none"}, "notes_on_the_results": {"notes": ["The surface stress isn't converged with thickness: a thinner slab gives -0.8 N/m."]}, "run_times": {"this_property": ["The learned potential PET-OMat, first guess at the structure, which DFT may not use (20 atoms): 9 s on 4 vCPUs (AMD EPYC).", "The learned potential PET-OMat, screening and relaxations of candidate slabs, 4 runs: from 1.8 min (at most 128 atoms, 1 face) to 8.6 min (at most 128 atoms, 16 faces) on 16 vCPUs (Intel Xeon), summing to 17 min.", "r²SCAN relaxation in a fixed cell, 6 runs (9 k-points, cell with vacuum): from 9 s (40 atoms, 4 steps) to 31 s (100 atoms, 5 steps) on 16 vCPUs, summing to 1.7 min.", "r²SCAN single point, 8 runs (cell with vacuum): from 6 s (40 atoms, 9 k-points) to 30 s (100 atoms, 12 k-points) on 16 vCPUs, summing to 2.0 min.", "r²SCAN single point, 4 runs: from 11 s (20 atoms, 80 k-points) to 16 s (40 atoms, 6 k-points, cell with vacuum) on 4 vCPUs (AMD EPYC), summing to 50 s.", "r²SCAN single point with band energies, 3 runs (cell with vacuum): from 35 s (60 atoms, 16 k-points, bands at 38 k-points) to 69 s (100 atoms, 12 k-points, bands at 29 k-points) on 16 vCPUs (AMD EPYC), summing to 2.4 min.", "r²SCAN single point with band energies, 2 runs (20 atoms, 36 k-points, bands at 1 k-point): 7 s each on 4 vCPUs (AMD EPYC).", "HSE06 single point with band energies (20 atoms, 36 k-points, bands at 1 k-point): 19 s on 16 vCPUs (Intel Xeon).", "HSE06 single point, 3 runs (cell with vacuum): from 4.0 min (40 atoms, 6 k-points) to 6.5 min (60 atoms, 6 k-points) on 16 vCPUs (AMD EPYC), summing to 15 min.", "Together these used 10 vCPU-hours.", "These runs were for 3 cuts of its faces together."]}}